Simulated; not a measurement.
{"formula": "Ba3Sc4O9", "space_group": "R-3m", "property": "point defect", "of": {"defect": "Cl on O's site", "site": ["O", "18h", 0.1614, 0.8386, 0.7769]}, "method": {"name": "HSE06 supercell at one k-point, with the atoms held where r²SCAN left them after a search in PBEsol, and corrected for its size", "program": "VASP 6.6.1, with our DFT code for the band gap and the permittivities, and pydefect 0.10.1 for the correction", "known_error": "Twenty donors' levels were 0.13 eV from measured ones on average, but the eight deeper than 0.1 eV were 0.3 off and the worst 1.2."}, "notes": ["Charges from +1 to −1 were calculated, in a supercell of 64 atoms whose images lie 10.4 Å apart. There, at one mean-value k-point, away from Γ, VASP relaxed nine defect structures with PBEsol, and then, with r²SCAN, the best at each charge that the defect held. A relaxation stops, often at its first step in the second functional, once it is predicted to gain under 4 meV more in the first or 8 meV in the second, and that gain is counted. One that runs out of steps may have up to 50 meV left. The size correction (after Kumagai and Oba) uses a static permittivity of 24 to 31 by axis. Of two sites it is on the one that is lowest at a charge of +1, by 0.59 eV in PBEsol. Its other charges were started only there, and on another site its levels may differ.", "Only the nearest neighbours are listed, so longer bonds may be left out.", "The remaining notes are on the crystal's structure and ground state.", "The gap in r²SCAN is typically 20 to 30% too narrow, by our tests."], "caution": "Some of these results are doubtful; see the notes after them.", "values": {"host_band_gap_eV": 4.95, "stable_charges": [1, 0], "further_charges_may_be_stable": true, "transition_levels": [{"charges": "+1/0", "above_valence_band_eV": 4.39, "below_conduction_band_eV": 0.57}]}, "structure": {"cell": {"a": 5.789, "c": 23.816}, "sites": [["Ba", "3a", 0, 0, 0], ["Ba", "6c", 0, 0, 0.4211], ["Sc", "6c", 0, 0, 0.1577], ["Sc", "6c", 0, 0, 0.2821], ["O", "9e", 0.5, 0, 0], ["O", "18h", 0.1614, 0.8386, 0.7769]], "relaxed_in": "r²SCAN", "starting_structure": "a calculated one, made by putting other elements into a structure from the Materials Project or the Crystallography Open Database and relaxing it with the learned potential PET-OMat"}, "ground_state": {"method": "r²SCAN", "program": "our DFT code", "energy_above_hull_meV_per_atom": 0, "magnetic_order": "none"}, "notes_on_the_results": {"notes": ["VASP then ran HSE06 on three of the defect's structures and on the perfect cell, with the atoms held. Those are the states that were stable in r²SCAN or might become so, and the hybrid hasn't tested any other charge. The valence-band top is the perfect cell's highest level, moved by r²SCAN's step from its k-point to the true top, and the gap of 5.0 eV is HSE06's by our DFT code.", "As the Fermi level rises through the gap, the defect's charge goes from +1 to 0. (+1/0) lies 4.39 eV above the valence-band top and 0.57 eV below the conduction-band bottom. No negative state was found to be stable in the gap (but no starting structure put a second electron into the first one's distortion).", "Counting from the valence-band top, the study from r²SCAN's energies, in the same gap, has (+1/0) at 4.21 eV. That study's energy at a charge of 0 isn't plain r²SCAN's, whose self-interaction tends to spread a carrier. The trapped electron's energy is taken from its orbital, as calculated in the same structure without that carrier.", "At a charge of +1, it has 3 Sc at 2.41 to 2.84 Å, 3 O at 2.85 to 2.92 Å and 3 Ba at 3.01 to 3.04 Å, where O had 3 Sc at 2.06 to 2.25 Å, 3 O at 2.69 to 2.99 Å and 3 Ba at 2.94 to 3.14 Å, and lies 0.5 Å off the site. At a charge of 0, with one unpaired electron and 48% of the atoms' spin on one Sc, it has 3 Sc at 2.45 to 2.74 Å, 4 O at 2.86 to 2.99 Å and 3 Ba at 3.04 Å, where O had 3 Sc at 2.06 to 2.25 Å, 4 O at 2.69 to 2.99 Å and 3 Ba at 2.94 to 3.14 Å, and lies 0.4 Å off the site.", "With self-interaction taken out, the study in r²SCAN traps an electron 0.75 eV from the conduction-band bottom, at a charge of 0. Methods can differ by half an eV or more on such a carrier, even on one structure.", "At a charge of −1 the extra electrons spread widely from each of the search's usual starting structures that settled in PBEsol, whose conduction band lies too low. A DX centre isn't ruled out.", "HSE06 often makes so wide a gap too narrow, by a few tenths of an eV or, in the widest, by over 2 eV, so levels may lie further from one edge or both than is given, and one just inside the true gap may be missed."]}, "run_times": {"this_property": ["Our DFT code, r²SCAN single point (16 atoms, 49 k-points): 5 s on 4 vCPUs (AMD EPYC).", "Our DFT code, HSE06 single point with band energies (16 atoms, 25 k-points, bands at 4 k-points): 52 s on 16 vCPUs (AMD EPYC).", "Our DFT code, r²SCAN single point with band energies (16 atoms, 108 k-points, bands at 4 k-points): 9 s on 4 vCPUs (AMD EPYC).", "Our DFT code, r²SCAN DFPT Γ-point phonons, permittivity and Born charges with their ground state (16 atoms, 49 k-points, further k-points of its own for the field's response): 27 s on 16 vCPUs (AMD EPYC).", "pydefect, finite-size charge corrections, 15 runs: 2 to 3 s each on 4 vCPUs, summing to 35 s.", "Its runs, timed or not, include those on the perfect crystal, and the semilocal search for the defect's structures."]}}